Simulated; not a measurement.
{"series": "The residual resistivity of Os2Al3 (Os2Al3 type) with defects, about 6 for each 100 of all the crystal's sites", "what_changes": "the defect", "about": "These values are gathered from the members' own records, and the series may have further members that aren't given here. A pair of members is compared in the methods that have both. The methods disagree on it if two put it in opposite orders, each by more than any stated margin, and it's otherwise too close to tell if one is within that margin. Signs are counted likewise. A percentage is null where the mean size is within the margin. Agreement between methods doesn't show that they're right.", "quantities": [{"quantity": "the residual resistivity, in µΩ·cm", "methods_and_checks": ["The Kubo–Greenwood formula on plane-wave DFT in VASP, with our own extrapolation from an added scattering rate η to none, in three random supercells of about 200 sites, with their atoms at rest after relaxations by a learned potential and then PBEsol. The cells' scatter leaves a value unsure by several per cent or more, in all the methods alike, so close members' order is unsure. We didn't calculate whether a crystal would hold so much disorder. We compared about 680 of our results with about 3 defects for each 100 sites, in PBEsol, with the dilute limit by another method and program, which they needn't match exactly. In hosts with ample carriers, about 530 defects with no spin gave a median of 0.99 times that limit, with four fifths between 0.78 and 1.22 times, and all between 0.3 and 2.5. Another 70 weak scatterers, whose limit is under 5 µΩ·cm, gave 0.8 to 2.3 times, and 34 that were run with spin 0.2 to 1.9. In semimetals and other hosts with few carriers, 46 gave 0.1 to 3.3 times. That leaves out the cases that we call unresolved and ten whose guests lay in another place, and no larger amount was compared. The functionals share these errors, so their spread is no bound on them. This method narrowly passed its lab check on crystals. r²SCAN (or PBEsol, for three with moments) was off by a factor of 1.32 on average, where our limit for passing is 1.35, against the measured residual resistivities of 21 crystals with 2 to 26% of vacancies or solutes. It gave 0.6 to 1.3 times the measured value, but 3.5 times for one nitride whose perfect crystal is unstable. It put in the right order all ten pairs that differ only in amount, and whose measured values differ by over 20%. None had interstitials or exchanged atoms, and none was of NiAl, TiN, Ru, Mo, Rh or Ir."], "members": [{"member": "Al on sites of Os", "note": "Spin–orbit coupling, which these values lack, raised the resistivity of a lone defect of their sort by 25% in our other runs.", "r²SCAN": 236.0, "PBEsol": 233.0, "LDA": 231.0}, {"member": "Os on sites of Al", "note": "In PBEsol, r²SCAN and LDA the cells differ so much that the value is over 15% unsure. Its moments began parallel, and its electrons' spins never flip. Unaligned moments or spin–orbit coupling could raise the value. r²SCAN tends to overestimate metals' moments. ", "PBEsol": 230.0, "r²SCAN": 254.0, "LDA": 223.0}, {"member": "vacancies on sites of Al", "note": "Spin–orbit coupling, which these values lack, raised the resistivity of a lone defect of their sort by 28% in our other runs. These vacancies began as plain ones. In our other runs a lone one on some or all of those sites is only metastable, as it's lower once an atom of the other element has moved into it. We didn't calculate that form's resistivity.", "r²SCAN": 119.0, "PBEsol": 108.0, "LDA": 106.0}, {"member": "vacancies on sites of Os", "note": "Spin–orbit coupling, which these values lack, raised the resistivity of a lone defect of their sort by 53% in our other runs.", "r²SCAN": 158.0, "PBEsol": 156.0, "LDA": 155.0}], "agreement": {"margin": 2.0, "all methods": {"on_each_member's_sign": {"agree": 4, "disagree": 0}, "on_each_pair's_order": {"agree": 5, "disagree": 1}}, "PBEsol against r²SCAN": {"on_each_member's_sign": {"agree": 4, "disagree": 0}, "on_each_pair's_order": {"agree": 5, "disagree": 1}, "mean_difference": -10.0, "mean_absolute_difference_as_percent_of_the_mean_size": 5.2, "mean_absolute_difference_in_changes_between_members_as_percent_of_their_mean_size": 15.3}, "LDA against r²SCAN": {"on_each_member's_sign": {"agree": 4, "disagree": 0}, "on_each_pair's_order": {"agree": 5, "disagree": 1}, "mean_difference": -13.0, "mean_absolute_difference_as_percent_of_the_mean_size": 6.8, "mean_absolute_difference_in_changes_between_members_as_percent_of_their_mean_size": 19.0}}}]}